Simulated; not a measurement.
{"formula": "Na3EuF6", "space_group": "R-3", "property": "electric field gradients and quadrupole couplings", "method": {"name": "r²SCAN", "program": "dft", "known_error": "In our tests on 74 crystals, none a known magnet or with a U, 83 quadrupole couplings lay typically 10% from the measured ones, but small ones can be far off, and in four salts with nearly degenerate d orbitals Fe's Mössbauer splittings were mostly 1.6 to 3 times too large."}, "notes": ["The gradients are for atoms at rest. Vzz is the tensor's principal value of largest size. A coupling is the size of eQVzz/h, for the isotope's tabulated quadrupole moment Q (Stone, IAEA, INDC(NDS)-0833, 2021). A site's number counts its element's sites in the structure's order.", "Spin–orbit coupling is left out, which can move the gradients at and beside Eu. In our tests it moved some heavy elements' by next to nothing, and Bi's in Bi₂Se₃ by over half.", "The remaining notes are on the crystal's structure and ground state.", "r²SCAN puts Eu's filled 4f levels too high, which narrows the gap of a compound of divalent Eu or closes it, and its volume can be 5% too small. It also binds trivalent Eu too weakly, by about 0.6 eV for each Eu atom beyond its usual error, in our test against measurement.", "Beside the open 4f shell of trivalent Ce, Eu or Yb, the gap in r²SCAN usually opens at the 4f levels, and was 4 to 8 times too narrow in our tests on five oxides.", "r²SCAN can choose the wrong magnetic order, or give one to a crystal that really has none."], "caution": "The crystal's structure or ground state is in some doubt; see the notes after the results.", "values": {"sites": {"Na1": {"Vzz_1e21_V_per_m2": 0.166, "asymmetry": 0.36, "Vzz_axis": "at 70° to its shortest bond (to F)", "isotope": "23Na", "quadrupole_coupling_size_MHz": 0.416, "highest_NQR_line_MHz": 0.213}, "Na2": {"Vzz_1e21_V_per_m2": 0.96, "asymmetry": 0.05, "Vzz_axis": "along c", "isotope": "23Na", "quadrupole_coupling_size_MHz": 2.41, "highest_NQR_line_MHz": 1.2}, "Eu": {"Vzz_1e21_V_per_m2": null}, "F": {"Vzz_1e21_V_per_m2": 1.77, "asymmetry": 0.34}}}, "structure": {"cell": {"a": 5.71, "c": 16.254}, "sites": [["Na", "3a", 0, 0, 0], ["Na", "6c", 0, 0, 0.3017], ["Eu", "3b", 0, 0, 0.5], ["F", "18f", 0.0192, 0.3036, 0.5909]], "relaxed_in": "r²SCAN", "starting_structure": "a calculated one, made by putting other elements into a structure from the Materials Project or the Crystallography Open Database and relaxing it with the learned potential PET-OMat"}, "ground_state": {"method": "r²SCAN", "program": "dft", "energy_above_hull_meV_per_atom": 74, "magnetic_order": "ferromagnetic", "kind_of_order_is_decided_in_this_method": false}, "notes_on_the_results": {"notes": ["In 10²¹ V/m², Vzz comes out as −19.4 (asymmetry 0.30) at Eu. That isn't given as a value, since the f shell isn't half full, and this calculation can't be relied on for which of its orbitals are filled.", "The gradients are those of the magnetic state, whose order, uneven filling of the orbitals or slight distortion can give a site a gradient or an asymmetry that the structure's symmetry forbids. Where it makes a site's atoms differ, the largest is given. Vzz runs from +1.32 to +1.77 at F. An NQR line leaves out the hyperfine field of that order, which would split it.", "The remaining notes are on the crystal's structure and ground state.", "Its Eu has a moment of about 6 μB, which marks it as trivalent, or nearly so. The real trivalent ion has no moment in its ground state, since its orbital moment, which is left out here, cancels its spin. r²SCAN also puts its one empty majority-spin 4f level at or just above the Fermi level, which closes any real gap or makes it far too narrow.", "The magnetic order is undecided, since the lowest states are too close to rank with confidence.", "A distortion to a lower symmetry strains the crystal by up to 0.7% and shifts atoms by up to 0.02 Å, which is averaged out in the structure that is given."]}, "run_times": {"this_property": ["r²SCAN single point with electric field gradients (10 atoms, 294 k-points, spin-polarised): 56 s on 16 vCPUs (AMD EPYC)."]}}